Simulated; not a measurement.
{"formula": "ZnGeAs2", "space_group": "I-42d", "property": "Seebeck coefficient against doping and temperature", "of": {"carriers": "holes"}, "method": {"name": "Boltzmann equation at a constant relaxation time, on HSE06's bands with spin–orbit coupling, as our own script fitted them to its levels and r²SCAN's", "program": "The DFT code and BoltzTraP2 26.3.1", "known_error": "In our tests on 16 doped crystals with gaps under 1 eV in r²SCAN, it missed 66 measured coefficients by 20 μV/K in the median, and nine in ten by under 70."}, "notes": ["BoltzTraP2 interpolated the bands from 182 k-points that symmetry leaves distinct, and misses further points near the edges by about 2 meV.", "Each mass is that of one parabolic band with as many holes and the same conductivity or Seebeck coefficient.", "The values without an axis are for grains of all orientations side by side.", "While one sign of carrier conducts, the coefficient depends on how the relaxation time changes with energy, and not on its length. The second set of values has scattering in proportion to the density of states, which in doped crystals missed measurements by more, nearly always falling short, and sometimes had the wrong sign.", "Doping only moves the Fermi level in the static crystal's bands, which is crude at 10²¹ per cm³. Phonon drag and polarons are left out, and whether the crystal can be so doped or so heated isn't calculated."], "caution": "Some of these results are doubtful; see the notes after them.", "structure": {"cell": {"a": 5.672, "c": 11.203}, "sites": [["Zn", "4a", 0, 0, 0], ["Ge", "4b", 0, 0, 0.5], ["As", "8d", 0.2509, 0.25, 0.125]], "relaxed_in": "r²SCAN", "starting_structure": "a measured one from the Crystallography Open Database"}, "values": {"net_doping_per_cm3": [1e+18, 1e+19, 1e+20, 1e+21], "seebeck_coefficient_microvolt_per_K": {"300 K": [392, 218, 93, 36], "600 K": [530, 337, 171, 70], "900 K": [602, 412, 231, 99]}, "seebeck_coefficient_with_scattering_by_density_of_states_microvolt_per_K": {"300 K": [266, 114, 42, 16], "600 K": [411, 225, 90, 30], "900 K": [402, 300, 137, 44]}, "seebeck_coefficient_by_axis_microvolt_per_K": {"a": {"300 K": [406, 225, 92, 38], "600 K": [532, 338, 171, 72], "900 K": [604, 414, 232, 101]}, "c": {"300 K": [368, 206, 96, 34], "600 K": [524, 333, 171, 66], "900 K": [599, 410, 229, 96]}}, "conductivity_over_relaxation_time_1e18_per_ohm_m_s": {"300 K": [0.084, 0.78, 6.8, 58], "600 K": [0.071, 0.7, 6.6, 57], "900 K": [0.066, 0.65, 6.3, 56]}, "conductivity_over_relaxation_time_by_axis_1e18_per_ohm_m_s": {"a": {"300 K": [0.077, 0.76, 6.7, 58], "600 K": [0.069, 0.69, 6.5, 57], "900 K": [0.065, 0.64, 6.2, 56]}, "c": {"300 K": [0.098, 0.83, 7.1, 58], "600 K": [0.075, 0.74, 6.8, 57], "900 K": [0.069, 0.68, 6.5, 56]}}, "undoped_seebeck_coefficient_microvolt_per_K": {"600 K": -550, "900 K": -349}, "undoped_seebeck_coefficient_with_scattering_by_density_of_states_microvolt_per_K": {"600 K": -804, "900 K": -535}, "undoped_seebeck_coefficient_by_axis_microvolt_per_K": {"a": {"600 K": -555, "900 K": -352}, "c": {"600 K": -543, "900 K": -342}}, "undoped_conductivity_over_relaxation_time_1e18_per_ohm_m_s": {"600 K": 0.00021, "900 K": 0.0099}, "undoped_conductivity_over_relaxation_time_by_axis_1e18_per_ohm_m_s": {"a": {"600 K": 0.00021, "900 K": 0.0098}, "c": {"600 K": 0.00022, "900 K": 0.01}}, "undoped_carriers_of_each_sign_per_cm3": {"600 K": 530000000000000.0, "900 K": 3.6e+16}, "fermi_level_below_the_valence_band_top_eV": {"300 K": [-0.04, 0.03, 0.14, 0.42], "600 K": [-0.16, -0.04, 0.12, 0.41], "900 K": [-0.31, -0.13, 0.07, 0.39]}, "conductivity_mass_in_electron_masses": {"300 K": [0.33, 0.36, 0.41, 0.49], "600 K": [0.39, 0.4, 0.43, 0.49], "900 K": [0.43, 0.43, 0.45, 0.5]}, "seebeck_mass_in_electron_masses": {"300 K": [0.45, 0.52, 0.72, 1.2], "600 K": [0.66, 0.68, 0.8, 1.2], "900 K": [0.81, 0.82, 0.9, 1.2]}, "highest_power_factor_over_relaxation_time_1e10_W_per_m_K2_s": {"300 K": 7.6, "600 K": 28, "900 K": 55}, "doping_at_that_power_factor_per_cm3": {"300 K": 1e+21, "600 K": 9e+20, "900 K": 1e+21}, "seebeck_coefficient_at_that_power_factor_microvolt_per_K": {"300 K": 37, "600 K": 72, "900 K": 99}, "with_a_coefficient_of_at_least_100_microvolt_per_K": {"highest_power_factor_over_relaxation_time_1e10_W_per_m_K2_s": {"300 K": 5.9, "600 K": 26, "900 K": 55}, "doping_at_that_power_factor_per_cm3": {"300 K": 8e+19, "600 K": 4e+20, "900 K": 1e+21}, "seebeck_coefficient_at_that_power_factor_microvolt_per_K": {"300 K": 101, "600 K": 101, "900 K": 101}}, "gap_of_these_bands_eV": 0.96}, "ground_state": {"method": "r²SCAN", "program": "dft", "energy_above_hull_meV_per_atom": 0, "magnetic_order": "none"}, "notes_on_the_results": {"notes": ["The bands are r²SCAN's, corrected by a fit to HSE06's own levels at 36 k-points. Near the edges the fit misses a point that is left out of it by about 5 meV, on average.", "The bands have a gap of 0.96 eV, against a gap of 0.53 eV in r²SCAN with spin–orbit coupling. HSE06 was made self-consistent on a thin k-mesh, which can widen a narrow gap by about 0.05 eV.", "Within 0.3 eV of their top, the valence bands have maxima at Γ (one valley).", "The undoped values hang on the gap, and the coefficient above all on the assumption that electrons and holes have the same relaxation time. At 600 and 900 K they hold only for a perfect crystal, since a real one's defects can outnumber so few carriers. At 600 K the coefficient can be tens of μV/K off, since the sums count no state over 18 kT from the Fermi level. At 300 K the gap is too wide for the sums to give them.", "The highest power factor is sought among the dopings of 10¹⁷ to 10²¹ per cm³ that give the coefficient the carriers' own sign, and leave the Fermi level within 0.5 eV of the gap. At 900 K it is still rising at one of those limits. At 300, 600 and 900 K its coefficient is under 100 μV/K in size, so the carriers' own conduction of heat would leave a poor thermoelectric.", "The remaining notes are on the crystal's structure and ground state.", "Only estimates put some other structures of this formula higher, so one may still be lower. They rest partly on a stored DFT result in the DFT code's r²SCAN+rVV10, shifted by a fit to the scale of the DFT code's r²SCAN, and partly on a structure that a learned potential relaxed, and DFT didn't.", "At its size, the gap in r²SCAN is typically 20 to 40% too narrow, by our tests, and can be under half the real one."]}, "run_times": {"this_property": ["r²SCAN+SOC single point with band energies, 4 runs (8 atoms, 5×5×5 k-mesh): from 21 s (bands at 16 k-points) to 52 s (bands at 27 k-points) on 16 vCPUs, summing to 2.5 min.", "r²SCAN+SOC single point with band energies, 3 runs (8 atoms, 5×5×5 k-mesh): from 37 s (bands at 6 k-points) to 58 s (bands at 4 k-points) on 4 vCPUs (AMD EPYC), summing to 2.2 min.", "Gaussian-process model of a hybrid's correction to the bands, 3 runs: 1 s each on 4 vCPUs (AMD EPYC), summing to 3 s.", "HSE06+SOC single point with band energies, 2 runs (8 atoms, 3×3×3 k-mesh, light settings): 3.6 min (bands at 12 k-points) and 5.8 min (bands at 18 k-points) on 16 vCPUs (AMD EPYC).", "BoltzTraP2, band interpolation and Boltzmann transport (8 atoms, 14 bands, 182 irreducible k-points): 9 s on 4 vCPUs (AMD EPYC).", "BoltzTraP2, band interpolation and search for valleys (8 atoms, 14 bands, 182 irreducible k-points): 10 s on 4 vCPUs (AMD EPYC).", "Together these used 3.3 vCPU-hours."]}}